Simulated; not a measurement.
{"formula": "Ag2SeO4", "space_group": "Fddd", "property": "electric field gradients and quadrupole couplings", "method": {"name": "r²SCAN", "program": "dft", "known_error": "In our tests on 74 crystals, 83 quadrupole couplings of various elements lay typically 10% from the measured ones, and within 25% four times in five, though small ones can be far off."}, "notes": ["The gradients are for atoms at rest. Vzz is the tensor's principal value of largest size. A coupling is the size of eQVzz/h, for the isotope's tabulated quadrupole moment Q (Stone, IAEA, INDC(NDS)-0833, 2021).", "The remaining notes are on the crystal's structure and ground state.", "r²SCAN puts Cu's and Ag's filled d levels too high, so such a compound's gap is typically 0.8 to 1.5 eV too narrow, and can close."], "structure": {"origin_choice": 2, "cell": {"a": 5.818, "b": 11.062, "c": 12.825}, "sites": [["Ag", "16f", 0.125, 0.427, 0.125], ["Se", "8a", 0.125, 0.125, 0.125], ["O", "32h", 0.0347, 0.2856, 0.4492]], "relaxed_in": "r²SCAN", "starting_structure": "a calculated one from the Materials Project"}, "values": {"sites": {"Ag": {"Vzz_1e21_V_per_m2": -7.05, "asymmetry": 0.21}, "Se": {"Vzz_1e21_V_per_m2": -0.198, "asymmetry": 0.55}, "O": {"Vzz_1e21_V_per_m2": 17.0, "asymmetry": 0.2, "Vzz_axis": "towards a neighbouring Se", "isotope": "17O", "quadrupole_coupling_size_MHz": 10.5, "highest_NQR_line_MHz": 3.13}}}, "ground_state": {"method": "r²SCAN", "program": "dft", "energy_above_hull_meV_per_atom": 0, "magnetic_order": "none"}, "notes_on_the_results": {"notes": ["By Löwdin's projections, O's p orbital along the axis of Vzz holds 1.37 electrons, and the two across it 1.81 each on average. These counts move charge from anions to cations, so they compare only between sites with like neighbours, and to about 0.03 electron. In our tests such counts followed large changes of a gradient, but not always those of about 10%.", "The remaining notes are on the crystal's structure and ground state.", "The crystal's relaxation began in space group P-1 with 14 atoms in the primitive cell, and ended within 0.03 Å of the higher symmetry of space group Fddd."]}, "run_times": {"this_property": ["r²SCAN single point with electric field gradients (14 atoms, 210 k-points): 9 s on 16 vCPUs (AMD EPYC).", "r²SCAN single point (14 atoms, 210 k-points): 14 s on 16 vCPUs (AMD EPYC).", "Together these used 6.1 vCPU-minutes."]}}